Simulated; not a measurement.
{"formula": "CsLi2ICl2", "space_group": "P2_1/m", "property": "refractive index and optical absorption", "method": {"name": "r²SCAN+rVV10 by independent particles, moved to HSE06's gap, without excitons, local fields, phonons or spin–orbit coupling", "program": "dft", "known_error": "In our tests on 54 crystals with direct gaps over 1.2 eV, it missed the refractive index measured below the gap by 3% on average, while Abbe numbers were about a quarter too high, and absorption near the edge was often only half the measured."}, "notes": ["If p, d or f levels of I form a band edge, spin–orbit coupling mixes them, which can shrink the spread between polarisations.", "The onsets rest on HSE06's gap, which is too narrow in such halides, and leave out excitons, which lower a real edge and so take back part of that error. In our tests on five, that gap lay from 1.5 eV under the measured edge of absorption to 0.3 above it.", "The remaining notes are on the crystal's structure and ground state.", "The gap of a halide in r²SCAN+rVV10 is typically 25 to 35% too narrow, by our tests.", "With spin–orbit coupling a gap in r²SCAN+rVV10 is usually too narrow, so it needn't be nearer the real one than the gap without."], "caution": "Some of these results are doubtful; see the notes after them.", "structure": {"cell": {"a": 7.544, "b": 5.995, "c": 8.269, "beta": 105.97}, "sites": [["Cs", "2e", 0.1568, 0.25, 0.328], ["Li", "4f", 0.3549, 0.001, 0.8007], ["I", "2e", 0.6779, 0.25, 0.9221], ["Cl", "2e", 0.12, 0.25, 0.7366], ["Cl", "2e", 0.6393, 0.25, 0.4026]], "relaxed_in": "r²SCAN+rVV10", "starting_structure": "a calculated one from the Alexandria database"}, "values": {"refractive_index_at_long_wavelengths": 1.69, "electronic_permittivity": 2.84, "refractive_index_at_589_nm": 1.71, "birefringence_at_long_wavelengths": 0.005, "birefringence_at_589_nm": 0.005, "abbe_number": 38, "onset_of_direct_absorption_at_1_per_μm_eV": 6.08, "onset_above_band_gap_eV": 0.1, "onset_of_direct_absorption_at_10_per_μm_eV": 6.73, "direct_absorption_at_589_nm_per_μm": 0, "efficiency_of_an_ideal_solar_cell_0.5_μm_thick_by_direct_absorption_percent": 0.0}, "ground_state": {"method": "r²SCAN+rVV10", "program": "dft", "energy_above_hull_meV_per_atom": 79, "magnetic_order": "none"}, "notes_on_the_results": {"notes": ["Every transition is moved up by 0.53 eV, which makes the least direct gap 5.98 eV, as in HSE06. That is also its band gap.", "The transition across r²SCAN+rVV10's least direct gap, at Γ, is allowed: its Kane energy 2|p|²/m is 2.26 eV, as a mean over polarisations.", "Some polarisation reaches 1 per μm at 5.99 eV, and at 6.19 eV all of them do, a spread of 0.20 eV. The first polarisation lies at 33° from a and the last along b, 90° apart.", "Up to 13 eV, the mean ε₂, smoothed by 0.1 eV, has a peak of 5.4 at 8.3 eV.", "Spin–orbit coupling, which is left out, narrows the least direct gap by 0.22 eV, and may move the onsets by as much."]}, "run_times": {"this_property": ["HSE06 single point with band energies (12 atoms, 18 k-points, bands at 6 k-points): 21 s on 16 vCPUs (Intel Xeon).", "r²SCAN+rVV10 single point with independent-particle optics (12 atoms, 48 k-points, 110 bands, k·p interpolation between the k-points): 37 s on 4 vCPUs (Intel Xeon).", "r²SCAN+rVV10 single point with independent-particle optics (12 atoms, 48 k-points, 1 k-point for the optics, 35 empty bands): 21 s on 4 vCPUs (Intel Xeon).", "Together these used 9.5 vCPU-minutes."]}}